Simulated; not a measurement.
{"formula": "C3H4N4O2", "space_group": "P2_1/c", "property": "Bader charges", "method": {"name": "r²SCAN+rVV10, with Bader's analysis of the density", "program": "our DFT code", "known_error": "In our tests on over 100 crystals, our DFT code's and VASP's mean charges of an element differed by 0.01 e in the median, and by about 0.3 e at most, in perchlorates, where our DFT code's match a calculation with all the electrons."}, "notes": ["Sites are numbered by element in the order of the structure's list, and are given only where an element's atoms differ by 0.05 e or more.", "A Bader charge is not an oxidation state: in a salt it's usually smaller, and in an alloy it also counts how the atoms share the space.", "Our own script averages the atoms' charges, and gives any maximum of the density on a bond between two like atoms of a non-metal or metalloid to those atoms.", "The remaining notes are on the crystal's structure and ground state.", "In a crystal of molecules, the gap in r²SCAN+rVV10 was typically 35 to 45% narrower than by G₀W₀ in our tests."], "structure": {"cell": {"a": 7.06, "b": 7.139, "c": 9.953, "beta": 102.38}, "sites": [["C", "4e", 0.0447, 0.1156, 0.1968], ["C", "4e", 0.1654, 0.0925, 0.3403], ["C", "4e", 0.3552, 0.1886, 0.3647], ["H", "4e", 0.0844, 0.1445, 0.4147], ["H", "4e", 0.1871, 0.5575, 0.8605], ["H", "4e", 0.2119, 0.5805, 0.4067], ["H", "4e", 0.4168, 0.2437, 0.1641], ["O", "4e", 0.0989, 0.1929, 0.1031], ["O", "4e", 0.1305, 0.5432, 0.3145], ["N", "4e", 0.3801, 0.6801, 0.5362], ["N", "4e", 0.3826, 0.6717, 0.6659], ["N", "4e", 0.4528, 0.2461, 0.2709], ["N", "4e", 0.4603, 0.2341, 0.4874]], "relaxed_in": "r²SCAN+rVV10", "starting_structure": "a measured one from the Crystallography Open Database"}, "values": {"mean_charges_e": {"C": 0.94, "H": 0.37, "O": -1.24, "N": -0.46}, "charges_of_unlike_sites_e": {"C1": 1.71, "C2": 0.02, "C3": 1.1, "H1": 0.15, "H2": 0.11, "H3": 0.64, "H4": 0.57, "N1": -0.15, "N2": -0.07, "N3": -0.86, "N4": -0.75}, "mean_basin_volumes_Å3": {"C": 6.6, "H": 3.7, "O": 16.9, "N": 12.8}}, "ground_state": {"method": "r²SCAN+rVV10", "program": "our DFT code", "energy_above_hull_meV_per_atom": 247, "magnetic_order": "none"}, "notes_on_the_results": {"notes": ["The basins leave out 2% of the cell, where the density is under 0.001 electrons per bohr³.", "The remaining notes are on the crystal's structure and ground state.", "Its volume ends 5% smaller than in the measured structure from which it began. The calculation leaves out thermal and zero-point expansion."]}, "run_times": {"this_property": ["Our DFT code, r²SCAN+rVV10 single point with Bader charges (52 atoms, 90 k-points): 33 s on 16 vCPUs (AMD EPYC)."]}}